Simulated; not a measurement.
{"material": "RuAl on ZnSe(001)", "family": "semiconductors under one contact", "design": {"semiconductor": "ZnSe", "face": "(001)", "contact": "RuAl"}, "name": "RuAl on ZnSe(001)", "semiconductor": "ZnSe", "semiconductor_face": "(001)", "contact": "RuAl", "contact_structure": "CsCl type", "contact_space_group": "Pm-3m", "spin": "none, so any magnetic order is left out", "terminating_element": null, "segregated_element": null, "method": "Periodic cells of alternating semiconductor and contact, each with two interfaces and its own orientation of the contact, which takes the strain. The learned potential PET-MAD chose each cell's endings and arrangement. Our DFT code then relaxed all but the semiconductor's middle in r²SCAN (PAW, 480 eV). A barrier joins r²SCAN's Fermi level to the bulk's HSE06 band edges through the electrostatic potential in that middle, with spin–orbit coupling in the valence edge. It and the interface energy are means of the cell's two interfaces. The interface energy is against the bulk semiconductor and the strained contact, whose strain energy is the learned potential's, at the chemical potentials given, which are in the middle of any range that is left free, and against the pure element for any added atoms. That with no reservoir has each cell at the potentials that favour it least, of those that the two crystals allow. A relaxation has settled once its forces are under 0.12 eV/Å and the next step promises under 0.03 eV, or once they are under 0.35 eV/Å and two steps have gained under 0.03 eV.", "check_against_measurements": {"summary": "The calculated electron barriers were compared with 84 published values, for cleanly laid metals and a few silicides on 16 semiconductors, and their difference between two semiconductors under one contact was 0.42 eV off (root mean square), or 0.38 eV without two partly finished cases. Diamond, SiC, GaN and ZnO were then set aside, as their barriers had been 0.6 to 1.2 eV off in separate checks of changing the contact, and on the other eleven it was 0.30 eV off, against 0.58 eV for predicting none, with barriers that were 0.16 eV too low on average, and nearly 0.4 eV on ZnS, ZnTe and CdTe. The difference between two contacts on one III–V crystal was worse than predicting none, and so was that between two nitrides or other such compounds on Si or Ge. On Ge, counting a later comparison, six of the seven contacts that were calculated under 0.35 eV measure 0.49 to 0.60. The ordered alloys, InAs, GaSb, AlSb, AlP, BP, BAs, BeTe, CdSe, the polar faces of CdS, compound contacts on any of these but Si and Ge, hole barriers, interface energies and the effect of changing the face are unchecked.", "properties": {"electron barrier": {"bar": "missed, with an error in a change of 0.42 eV, against a bar of 0.40 and 1.50 for predicting no change, once two partly finished cases are counted", "least_change_taken_as_resolved": "0.45 eV"}}, "failed": {"a barrier's change between two contacts on one III–V crystal": "an error in a change of 0.22 eV, against a bar of 0.40 and 0.17 for predicting no change", "a barrier's change between two nitrides or other such compounds on Si or Ge": "an error in a change of 0.36 eV, against a bar of 0.40 and 0.26 for predicting no change"}}, "notes": ["with one cell, the barrier is that of the arrangement found, and another search could give a different one", "every interface is clean and at 0 K; the search lets the outer 3 to 4 Å of each crystal mix, which for a reactive metal can take up most or all of the contact, as that may be only 11 Å thick", "the search is short and can miss the lowest arrangement, and the barriers have no image lowering or band bending", "the k-mesh is shifted to leave out the zone's centre, so states at a band's very edge aren't sampled; a negative barrier means that the Fermi level lies in the band, and its size is rough", "VASP supplied the band edges' small steps from the k-mesh to the true extrema, and the spin–orbit shift"], "caution": "Some of these results are doubtful; see the notes after them.", "electron_barrier_eV": 1.1, "hole_barrier_eV": 1.19, "hse06_band_gap_eV": 2.29, "interface_energy_J_per_m2": 0.79, "interface_energy_with_no_reservoir_J_per_m2": 1.86, "values_are": "means over the cells", "cells_without_a_result": 0, "barrier_standard_error_eV": 0.14, "barrier_standard_error_is": "from the 0.14 eV by which such a contact's cells usually scatter", "chemical_potentials_against_the_elements_eV": {"Zn": -0.85, "Se": -0.85, "Ru": -0.71, "Al": -0.71}, "cells": [{"contact_face": "(100)", "contact_strains_percent": [0.2, 0.2], "area_angstrom2": 80.3, "formula": "Al45Ru36Se45Zn40", "electron_barrier_eV": 1.1, "hole_barrier_eV": 1.19, "interface_energy_J_per_m2": 0.79, "k_mesh": [4, 4, 1], "largest_force_eV_per_angstrom": 0.095, "relaxation_settled": true, "thickest_mixed_layer_angstrom": 0.0, "contact_atoms": 81, "contact_atoms_over_3.6_angstrom_from_the_semiconductors": 63, "structure_from_the_learned_potential": {"lattice_angstrom": [[4.007, 8.015, 0.0], [-8.015, 4.007, 0.0], [-0.282, 3.5, 38.808]], "species": ["Al", "Al", "Al", "Al", "Al", "Al", "Al", "Al", "Al", "Ru", "Ru", "Ru", "Ru", "Ru", "Ru", "Ru", "Ru", "Ru", "Al", "Al", "Al", "Al", "Al", "Al", "Al", "Al", "Al", "Se", "Se", "Se", "Se", "Se", "Zn", "Zn", "Zn", "Zn", "Zn", "Se", "Se", "Se", "Se", "Se", "Zn", "Zn", "Zn", "Zn", "Zn", "Se", "Se", "Se", "Se", "Se", "Zn", "Zn", "Zn", "Zn", "Zn", "Se", "Se", "Se", "Se", "Se", "Zn", "Zn", "Zn", "Zn", "Zn", "Se", "Se", "Se", "Se", "Se", "Zn", "Zn", "Zn", "Zn", "Zn", "Se", "Se", "Se", "Se", "Se", "Zn", "Zn", "Zn", "Zn", "Zn", "Se", "Se", "Se", "Se", "Se", "Zn", "Zn", "Zn", "Zn", "Zn", "Se", "Se", "Se", "Se", "Se", "Zn", "Zn", "Zn", "Zn", "Zn", "Se", "Se", "Se", "Se", "Se", "Al", "Al", "Al", "Al", "Al", "Al", "Al", "Al", "Al", "Ru", "Ru", "Ru", "Ru", "Ru", "Ru", "Ru", "Ru", "Ru", "Al", "Al", "Al", "Al", "Al", "Al", "Al", "Al", "Al", "Ru", "Ru", "Ru", "Ru", "Ru", "Ru", "Ru", "Ru", "Ru", "Al", "Al", "Al", "Al", "Al", "Al", "Al", "Al", "Al", "Ru", "Ru", "Ru", "Ru", "Ru", "Ru", "Ru", "Ru", "Ru"], "cartesian_positions_angstrom": [[2.559, 7.734, -16.483], [-2.824, 3.728, -16.45], [1.177, 5.051, -16.449], [-1.461, 6.408, -16.442], [-5.457, 5.09, -16.444], [-0.152, 9.081, -16.448], [-0.116, 2.402, -16.445], [-2.821, 10.384, -16.445], [-4.132, 7.728, -16.42], [0.564, 7.093, -14.968], [-7.446, 4.402, -14.953], [-2.132, 1.72, -14.949], [-4.857, 9.71, -14.934], [-3.43, 5.733, -14.9], [-4.853, 3.07, -14.932], [-0.848, 4.373, -14.906], [-6.134, 7.089, -14.865], [-2.14, 8.39, -14.838], [2.589, 7.751, -13.691], [-5.436, 5.09, -13.572], [-2.879, 3.644, -13.558], [-1.36, 6.416, -13.552], [1.107, 5.07, -13.549], [-2.884, 10.409, -13.56], [-0.12, 9.089, -13.539], [-0.129, 2.384, -13.514], [-4.129, 7.762, -13.412], [-4.162, 6.029, -11.48], [-0.014, 5.946, -11.385], [-3.894, 2.214, -11.365], [-3.912, 9.828, -11.365], [-0.056, 1.739, -11.203], [-2.071, 5.894, -9.968], [2.044, 6.107, -9.946], [-1.939, 10.066, -9.935], [-6.065, 6.064, -9.896], [-2.009, 1.986, -9.848], [-1.98, 7.973, -8.595], [2.006, 4.07, -8.531], [-5.991, 4.029, -8.488], [-2.035, 3.997, -8.458], [2.002, 8.007, -8.447], [-3.978, 8.023, -7.135], [0.01, 4.023, -7.093], [-0.032, 7.98, -7.088], [-7.989, 4.0, -7.069], [-4.025, 4.011, -7.04], [-0.006, 9.996, -5.671], [-4.008, 6.037, -5.674], [-3.999, 10.003, -5.676], [0.003, 2.013, -5.677], [-0.004, 6.002, -5.657], [2.004, 6.011, -4.25], [-2.004, 2.004, -4.25], [-2.004, 6.011, -4.25], [-2.004, 10.018, -4.25], [-6.011, 6.011, -4.25], [2.004, 8.014, -2.834], [-2.004, 4.007, -2.834], [-2.004, 8.014, -2.834], [-6.011, 4.007, -2.834], [-6.011, 8.014, -2.834], [-4.007, 8.014, -1.417], [0.0, 0.0, -1.417], [0.0, 4.007, -1.417], [0.0, 8.014, -1.417], [-4.007, 4.007, -1.417], [-4.007, 10.018, 0.0], [0.0, 2.004, 0.0], [0.0, 6.011, 0.0], [0.0, 10.018, 0.0], [-4.007, 6.011, 0.0], [-2.004, 6.011, 1.417], [-2.004, 10.018, 1.417], [-6.011, 6.011, 1.417], [2.004, 6.011, 1.417], [-2.004, 2.004, 1.417], [-2.004, 8.014, 2.834], [-6.011, 4.007, 2.834], [-6.011, 8.014, 2.834], [2.004, 8.014, 2.834], [-2.004, 4.007, 2.834], [0.0, 4.007, 4.25], [0.0, 8.014, 4.25], [-4.007, 4.007, 4.25], [-4.007, 8.014, 4.25], [0.0, 0.0, 4.25], [-0.01, 6.014, 5.677], [-0.026, 10.017, 5.675], [-4.001, 6.007, 5.657], [-3.992, 10.026, 5.676], [0.021, 1.997, 5.672], [-2.007, 1.983, 7.042], [2.01, 6.035, 7.068], [-5.978, 5.978, 7.087], [-2.02, 6.021, 7.091], [-2.011, 10.045, 7.136], [-6.006, 8.013, 8.446], [-1.998, 3.976, 8.458], [1.984, 8.031, 8.491], [-2.067, 8.014, 8.532], [-5.972, 4.03, 8.596], [0.012, 4.006, 9.844], [-0.051, 7.956, 9.898], [-0.046, 0.07, 9.939], [-4.105, 8.061, 9.942], [-3.896, 3.938, 9.968], [0.275, 5.951, 11.208], [-0.223, 2.123, 11.359], [-3.819, 10.114, 11.375], [-3.937, 6.002, 11.378], [-0.032, 9.865, 11.468], [-1.765, 9.915, 13.406], [-0.401, 5.902, 13.511], [0.906, 1.902, 13.536], [-4.424, 11.166, 13.559], [-3.09, 7.138, 13.549], [-4.432, 4.668, 13.549], [0.898, 8.615, 13.57], [-1.667, 3.151, 13.562], [2.242, 4.613, 13.682], [-6.409, 3.887, 14.838], [-1.1, 7.91, 14.867], [-2.39, 5.183, 14.91], [-3.753, 2.599, 14.905], [-1.088, 1.178, 14.938], [-3.723, 9.191, 14.933], [0.26, 3.897, 14.95], [1.587, 6.598, 14.954], [-5.112, 6.593, 14.965], [-1.739, 9.911, 16.421], [-0.42, 5.912, 16.447], [-4.394, 11.221, 16.447], [-7.099, 5.875, 16.45], [-4.426, 4.567, 16.442], [0.898, 8.586, 16.446], [-3.07, 7.206, 16.449], [-1.748, 3.204, 16.453], [-5.752, 8.588, 16.481], [1.59, 6.571, 17.925], [-3.742, 9.231, 17.924], [-1.084, 7.903, 17.911], [0.254, 3.891, 17.922], [-5.089, 6.561, 17.927], [-2.416, 5.222, 17.918], [-1.083, 1.213, 17.923], [-6.42, 3.887, 17.908], [-3.756, 2.56, 17.913], [0.915, 8.568, 19.405], [-4.415, 11.232, 19.405], [-1.748, 9.904, 19.405], [-0.412, 5.898, 19.405], [-5.75, 8.573, 19.406], [-3.087, 7.229, 19.406], [-1.749, 3.218, 19.404], [-7.096, 5.887, 19.404], [-4.425, 4.559, 19.407], [1.595, 6.565, 20.901], [-3.749, 9.236, 20.898], [-1.088, 7.897, 20.893], [0.262, 3.891, 20.886], [-5.096, 6.564, 20.889], [-2.418, 5.228, 20.887], [-1.085, 1.208, 20.887], [-6.429, 3.888, 20.903], [-3.755, 2.555, 20.88]]}, "structure_relaxed_in_r2scan": {"lattice_angstrom": [[4.007, 8.015, 0.0], [-8.015, 4.007, 0.0], [-0.286, 3.501, 38.861]], "species": ["Al", "Al", "Al", "Al", "Al", "Al", "Al", "Al", "Al", "Ru", "Ru", "Ru", "Ru", "Ru", "Ru", "Ru", "Ru", "Ru", "Al", "Al", "Al", "Al", "Al", "Al", "Al", "Al", "Al", "Se", "Se", "Se", "Se", "Se", "Zn", "Zn", "Zn", "Zn", "Zn", "Se", "Se", "Se", "Se", "Se", "Zn", "Zn", "Zn", "Zn", "Zn", "Se", "Se", "Se", "Se", "Se", "Zn", "Zn", "Zn", "Zn", "Zn", "Se", "Se", "Se", "Se", "Se", "Zn", "Zn", "Zn", "Zn", "Zn", "Se", "Se", "Se", "Se", "Se", "Zn", "Zn", "Zn", "Zn", "Zn", "Se", "Se", "Se", "Se", "Se", "Zn", "Zn", "Zn", "Zn", "Zn", "Se", "Se", "Se", "Se", "Se", "Zn", "Zn", "Zn", "Zn", "Zn", "Se", "Se", "Se", "Se", "Se", "Zn", "Zn", "Zn", "Zn", "Zn", "Se", "Se", "Se", "Se", "Se", "Al", "Al", "Al", "Al", "Al", "Al", "Al", "Al", "Al", "Ru", "Ru", "Ru", "Ru", "Ru", "Ru", "Ru", "Ru", "Ru", "Al", "Al", "Al", "Al", "Al", "Al", "Al", "Al", "Al", "Ru", "Ru", "Ru", "Ru", "Ru", "Ru", "Ru", "Ru", "Ru", "Al", "Al", "Al", "Al", "Al", "Al", "Al", "Al", "Al", "Ru", "Ru", "Ru", "Ru", "Ru", "Ru", "Ru", "Ru", "Ru"], "cartesian_positions_angstrom": [[2.581, 7.741, -16.476], [-2.828, 3.717, -16.456], [1.163, 5.044, -16.445], [-1.441, 6.416, -16.443], [-5.445, 5.112, -16.44], [-0.156, 9.087, -16.442], [-0.106, 2.406, -16.433], [-2.831, 10.369, -16.439], [-4.125, 7.727, -16.424], [0.578, 7.099, -14.995], [-7.424, 4.407, -14.962], [-2.127, 1.723, -14.963], [-4.857, 9.705, -14.97], [-3.41, 5.741, -14.962], [-4.86, 3.073, -14.962], [-0.854, 4.375, -14.922], [-6.12, 7.101, -14.864], [-2.146, 8.39, -14.848], [2.597, 7.756, -13.694], [-5.397, 5.105, -13.571], [-2.88, 3.653, -13.585], [-1.343, 6.427, -13.554], [1.097, 5.076, -13.551], [-2.888, 10.401, -13.556], [-0.125, 9.099, -13.539], [-0.117, 2.384, -13.51], [-4.12, 7.748, -13.391], [-4.174, 6.044, -11.424], [-0.018, 5.915, -11.348], [-3.907, 2.196, -11.346], [-3.905, 9.821, -11.348], [-0.063, 1.712, -11.204], [-2.089, 5.898, -9.956], [2.048, 6.102, -9.951], [-1.938, 10.053, -9.924], [-6.086, 6.063, -9.888], [-2.011, 1.98, -9.856], [-1.986, 7.968, -8.577], [2.001, 4.073, -8.521], [-5.998, 4.022, -8.482], [-2.033, 3.99, -8.457], [1.997, 8.001, -8.446], [-3.984, 8.019, -7.13], [0.01, 4.024, -7.092], [-0.037, 7.977, -7.087], [-7.994, 3.998, -7.068], [-4.028, 4.005, -7.041], [-0.007, 9.992, -5.666], [-4.008, 6.032, -5.668], [-4.0, 10.002, -5.669], [0.003, 2.012, -5.672], [-0.004, 6.002, -5.649], [2.004, 6.011, -4.25], [-2.004, 2.004, -4.25], [-2.004, 6.011, -4.25], [-2.004, 10.018, -4.25], [-6.011, 6.011, -4.25], [2.004, 8.014, -2.834], [-2.004, 4.007, -2.834], [-2.004, 8.014, -2.834], [-6.011, 4.007, -2.834], [-6.011, 8.014, -2.834], [-4.007, 8.014, -1.417], [0.0, 0.0, -1.417], [0.0, 4.007, -1.417], [0.0, 8.014, -1.417], [-4.007, 4.007, -1.417], [-4.007, 10.018, 0.0], [0.0, 2.004, 0.0], [0.0, 6.011, 0.0], [0.0, 10.018, 0.0], [-4.007, 6.011, 0.0], [-2.004, 6.011, 1.417], [-2.004, 10.018, 1.417], [-6.011, 6.011, 1.417], [2.004, 6.011, 1.417], [-2.004, 2.004, 1.417], [-2.004, 8.014, 2.834], [-6.011, 4.007, 2.834], [-6.011, 8.014, 2.834], [2.004, 8.014, 2.834], [-2.004, 4.007, 2.834], [0.0, 4.007, 4.25], [0.0, 8.014, 4.25], [-4.007, 4.007, 4.25], [-4.007, 8.014, 4.25], [0.0, 0.0, 4.25], [-0.01, 6.014, 5.672], [-0.023, 10.018, 5.668], [-4.001, 6.007, 5.648], [-3.992, 10.025, 5.668], [0.024, 1.998, 5.665], [-2.004, 1.984, 7.04], [2.011, 6.033, 7.066], [-5.976, 5.977, 7.085], [-2.023, 6.024, 7.09], [-2.01, 10.042, 7.13], [-6.002, 8.012, 8.445], [-1.993, 3.981, 8.455], [1.986, 8.029, 8.48], [-2.073, 8.014, 8.521], [-5.968, 4.028, 8.573], [0.017, 4.006, 9.851], [-0.054, 7.942, 9.886], [-0.036, 0.074, 9.92], [-4.104, 8.066, 9.949], [-3.9, 3.925, 9.954], [0.289, 5.951, 11.204], [-0.208, 2.111, 11.339], [-3.818, 10.13, 11.345], [-3.918, 5.999, 11.345], [-0.046, 9.857, 11.42], [-1.765, 9.919, 13.379], [-0.406, 5.909, 13.504], [0.894, 1.892, 13.532], [-4.414, 11.15, 13.549], [-3.095, 7.121, 13.544], [-4.446, 4.681, 13.548], [0.884, 8.64, 13.563], [-1.674, 3.145, 13.582], [2.236, 4.615, 13.687], [-6.41, 3.879, 14.839], [-1.115, 7.921, 14.852], [-2.395, 5.171, 14.918], [-3.762, 2.614, 14.948], [-1.092, 1.164, 14.954], [-3.72, 9.181, 14.961], [0.255, 3.898, 14.958], [1.579, 6.614, 14.953], [-5.121, 6.602, 14.985], [-1.742, 9.913, 16.413], [-0.426, 5.921, 16.424], [-4.383, 11.208, 16.43], [-7.107, 5.867, 16.434], [-4.438, 4.584, 16.434], [0.873, 8.595, 16.43], [-3.066, 7.188, 16.436], [-1.741, 3.197, 16.448], [-5.762, 8.606, 16.468], [1.587, 6.581, 17.927], [-3.741, 9.228, 17.934], [-1.094, 7.9, 17.926], [0.253, 3.892, 17.933], [-5.095, 6.565, 17.937], [-2.417, 5.22, 17.935], [-1.091, 1.204, 17.932], [-6.423, 3.888, 17.926], [-3.758, 2.567, 17.927], [0.905, 8.572, 19.424], [-4.416, 11.23, 19.424], [-1.746, 9.905, 19.425], [-0.411, 5.899, 19.425], [-5.753, 8.583, 19.42], [-3.094, 7.223, 19.43], [-1.743, 3.216, 19.426], [-7.105, 5.887, 19.421], [-4.427, 4.567, 19.43], [1.591, 6.572, 20.922], [-3.746, 9.237, 20.922], [-1.093, 7.899, 20.92], [0.268, 3.894, 20.919], [-5.109, 6.57, 20.919], [-2.416, 5.226, 20.919], [-1.091, 1.206, 20.919], [-6.429, 3.889, 20.924], [-3.754, 2.56, 20.912]]}}], "notes_on_the_results": {"notes": ["in cell 1 the two interfaces together are rich in the semiconductor's anions, as the search could choose among a face's endings and add atoms; a real contact with fewer to draw on could have another barrier", "the search could add or remove atoms at the chemical potentials given, as if from a reservoir, and the interface energy includes what that gained; had the two crystals been their only source, with pure elements left over, the same cells would give 1.86 J/m², or less if those elements reacted in turn", "the calculated gap is 0.2 to 0.4 eV narrower than the measured one"]}, "run_times": ["structure search with the learned potential PET-MAD, 6 runs (100 to 212 atoms): 677 to 1,158 s each on 16 vCPUs (AMD EPYC).", "r²SCAN relaxation in our DFT code (166 atoms): 299 s on 16 vCPUs (Intel Xeon).", "r²SCAN single point in our DFT code (166 atoms): 283 s on 60 vCPUs (AMD EPYC)."]}